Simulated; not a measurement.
{"formula": "Gd2CI", "space_group": "P6_3/mmc", "property": "magnetic ground state among collinear orders", "method": {"name": "r²SCAN", "program": "dft", "known_error": "On compounds whose moments are Gd's in our tests, it told rightly whether a magnet has a net moment or is an antiferromagnet in 74 of 88, and gave a net moment to 14 of the 68 antiferromagnets. Its competing phases and elements may have used one too. Put on one zero, their energies agreed within 0.13 meV per atom in nine of ten, but about one magnetic run in fifty ended in another state."}, "notes": ["The moments are spins alone, and a site's is that within a sphere whose radius is about 0.4 of its atom's shortest bond.", "The values with spin–orbit coupling rest on a further run, with no atom moved and the spins started along c. All the others leave it out.", "r²SCAN can choose the wrong magnetic order in a metal."], "caution": "Some of these results are doubtful; see the notes after them.", "structure": {"cell": {"a": 3.822, "c": 14.917}, "sites": [["Gd", "4f", "1/3", "2/3", 0.5848], ["C", "2a", 0, 0, 0], ["I", "2c", "1/3", "2/3", 0.25]], "relaxed_in": "r²SCAN", "starting_structure": "a calculated one from the Materials Project"}, "values": {"magnetic_order": "ferromagnetic", "kind_of_order_is_decided_in_this_method": true, "net_moment_μB_per_formula_unit": 14.78, "magnetisation_T": 1.83, "site_moments_μB": {"Gd": 7.06, "C": -0.23}, "spin_polarisation_at_fermi_level_percent": -31, "with_spin_orbit": {"sizes_of_spin_moments_μB": {"Gd": 7.03, "C": 0.23}, "net_spin_moment_μB_per_formula_unit": 14.75}, "without_it_on_the_same_k_points": {"sizes_of_spin_moments_μB": {"Gd": 7.06, "C": 0.23}, "net_spin_moment_μB_per_formula_unit": 14.81}, "list_of_orders": [{"order": "parallel spins", "energy_meV_per_magnetic_atom": 0}, {"order": "spins opposed in none of the Gd–Gd pairs at 3.36 Å, all at 4.93 Å and all at 6.24 Å", "energy_meV_per_magnetic_atom": 12.5}, {"order": "spins opposed in half of the Gd–Gd pairs at 3.36 Å, all at 4.93 Å and 2/3 at 6.24 Å", "energy_meV_per_magnetic_atom": 41}, {"order": "spins opposed in 2/3 of the Gd–Gd pairs at 3.36 Å, all at 4.93 Å and 1/3 at 6.24 Å", "energy_meV_per_magnetic_atom": 50}]}, "ground_state": {"method": "r²SCAN", "program": "dft", "energy_above_hull_meV_per_atom": 0}, "notes_on_the_results": {"notes": ["By their coarse meshes of k-points, the list's energies can be several meV off.", "The polarisation is averaged over about 0.1 eV, and is negative since it favours the minority spin.", "The pairs that I bridges at over 140° are Gd–I–Gd at 6.24 Å (141°).", "This is the lowest state found from nine collinear starts. The list's distances and energies, per Gd, are from rougher runs with fewer k-points, on the structure relaxed from parallel spins. With the full k-points, and relaxed only where that promised a gain, the best other state lies 12.6 meV per Gd higher. The list leaves out further states, from +51 up.", "It isn't a half-metal: the minority spin has a gap of 1.22 eV, but the Fermi level lies 0.30 eV above it."]}}